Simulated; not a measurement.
{"material": "Au(111) on TiO₂(001) (anatase structure)", "family": "metal films on oxides and halides", "design": {"metal": "Au(111)", "substrate": "anatase(001)"}, "interface": "Au(111) on TiO₂(001) (anatase structure)", "metal_structure": "fcc", "model": "A clean film on a clean face, at 0 K. It is strained to a common cell with at least six of its atoms to a layer, and never to a smaller one or a multiple of that, even where the two lattices match, so it usually meets the face at many different sites. The work of adhesion is the work to part them, or twice the metal's surface energy if that is less. The contact angle follows from it by the Young–Dupré equation.", "method": "r²SCAN+rVV10 with PAW at 450 eV, in the DFT code. The learned potential PET-MAD searched for the face's reconstruction and the film's placing, and DFT relaxed the lowest that it found, with the ceramic's lower half held and the film's outer layers rigid. There is no dipole correction. Each material's crystal and surface energy, and an insulator's band edges, were calculated once beforehand, and aren't among this design's timed runs.", "check_against_measurements": {"summary": "The work of adhesion was compared with published wetting, mostly read at second hand (Harding 1970, Ogino 1973, Li 1992, Gladkikh 2015, and others). Nearly all is of liquid drops, whose works were divided by 0.78, the median ratio of the liquids' measured tensions to the calculated surface energies. On 46 pairs, changes were 0.73 J/m² off, against 0.84 for predicting none, but changes of substrate alone were no better than predicting none, and Fe, Co and Ni on silica came out about 1 J/m² too low. So the least change is supported only for a change of metal. A single contact angle, fitted to all pairs, does better, at 0.60. Pairs that reacted in the laboratory were left out, though some are allowed here, such as Ti on MgO. The angle was not scored, and the height and the barrier are unchecked. Three pairs that were found later, on Y₂O₃ and BaTiO₃, were missed by 0.4 to 0.6 J/m², and leave those figures nearly as they are. Only 16 of the listed crystals were compared, so the rest are unchecked, as are films of Sb, Bi and compounds.", "properties": {"work of adhesion": {"bar": "missed, with an error in a change of 0.73 J/m² where at most 0.45 was allowed, and 73% of signs right where 80% were needed", "least_change_taken_as_resolved": "0.8 J/m²"}}, "failed": {"a work of adhesion's change between two substrates": "an error in a change of 0.68 J/m², against a bar of 0.45 and 0.60 for predicting no change"}}, "warnings": ["A barrier below about 1 eV may be no barrier at all, since r²SCAN's Fermi level stops near its own conduction edge, which lies up to 0.8 eV below HSE06's.", "There is no Hubbard U, and no spin unless the metal is a magnet, so electrons that pass to the oxide's cations are poorly described."], "work_of_adhesion_J_per_m2": 0.68, "work_to_part_J_per_m2": 0.68, "work_to_part_before_sides_relax_J_per_m2": 0.74, "work_to_part_by_PET_MAD_J_per_m2": 0.25, "given_back_as_sides_relax_J_per_m2": {"film": 0.0, "ceramic": 0.05}, "contact_angle_degrees": 116, "metal_surface_energy_J_per_m2": 1.22, "ceramic_surface_energy_mean_of_both_faces_J_per_m2": 1.35, "first_layer_above_highest_ceramic_atom_angstrom": 2.42, "first_layer_to_nearest_ceramic_atom": {"Au–O": {"least_angstrom": 2.48, "mean_angstrom": 2.9, "film_atoms": 12, "film_atoms_near_the_least": 6, "near_means_within_angstrom": 0.35}, "Au–Ti": {"least_angstrom": 2.96, "mean_angstrom": 3.27, "film_atoms": 12, "film_atoms_near_the_least": 8, "near_means_within_angstrom": 0.35}}, "in_the_top_angstrom_of_a_cell_of_the_bare_face": "2 O and 1 Ti", "area_angstrom2": 85.5, "film_principal_strains": [0.024, -0.0438], "angle_as_laid_between_film_shortest_in_plane_bond_and_face_shortest_repeat_degrees": 0.0, "k_mesh": [3, 3, 1], "electron_barrier_with_HSE06_edges_eV": 0.56, "ceramic_HSE06_gap_on_its_mesh_eV": 3.67, "barrier_range_over_the_middle_atoms_eV": 0.29, "barrier_definition": "The bulk's HSE06 conduction edge, lined up on the electrostatic potential at the slab's middle atoms, less the slab's r²SCAN+rVV10 Fermi level. The range is the span of those atoms' line-ups. That span is between single sites of a thin, relaxed slab, and isn't the mean's error. In 173 test designs the innermost atoms alone moved the mean by at most about 0.25 eV.", "bulk_HSE06_and_r2SCAN_edges_seconds_on_16_CPUs": 140, "structure_relaxed_by_PET_MAD": {"cell_angstrom": [[3.776, 7.551, 0.0], [-7.551, 7.551, 0.0], [0.0, 0.0, 28.957]], "elements": ["O", "O", "O", "O", "O", "O", "Ti", "Ti", "Ti", "Ti", "Ti", "Ti", "O", "O", "O", "O", "O", "O", "O", "O", "O", "O", "O", "O", "Ti", "Ti", "Ti", "Ti", "Ti", "Ti", "O", "O", "O", "O", "O", "O", "O", "O", "O", "O", "O", "O", "Ti", "Ti", "Ti", "Ti", "Ti", "Ti", "O", "O", "O", "O", "O", "O", "O", "O", "O", "O", "O", "O", "Ti", "Ti", "Ti", "Ti", "Ti", "Ti", "O", "O", "O", "O", "O", "O", "Au", "Au", "Au", "Au", "Au", "Au", "Au", "Au", "Au", "Au", "Au", "Au", "Au", "Au", "Au", "Au", "Au", "Au", "Au", "Au", "Au", "Au", "Au", "Au", "Au", "Au", "Au", "Au", "Au", "Au", "Au", "Au", "Au", "Au", "Au", "Au", "Au", "Au", "Au", "Au", "Au", "Au", "Au", "Au", "Au", "Au", "Au", "Au"], "positions_angstrom": [[-3.775, 5.462, 5.5], [-3.775, 9.238, 5.5], [-3.775, 13.013, 5.5], [0.001, 1.686, 5.5], [0.001, 5.462, 5.5], [0.001, 9.238, 5.5], [-3.775, 3.813, 6.056], [-3.775, 7.588, 6.056], [-3.775, 11.364, 6.056], [0.001, 0.037, 6.056], [0.001, 3.813, 6.056], [0.001, 7.588, 6.056], [-1.887, 3.582, 6.418], [-1.887, 7.357, 6.418], [-1.887, 11.133, 6.418], [-5.663, 7.357, 6.418], [-5.663, 11.133, 6.418], [1.888, 7.357, 6.418], [-3.775, 3.867, 7.98], [-3.775, 7.643, 7.98], [-3.775, 11.419, 7.98], [0.0, 0.092, 7.98], [0.0, 3.867, 7.98], [0.0, 7.643, 7.98], [-1.887, 3.743, 8.373], [-1.887, 7.518, 8.373], [-1.887, 11.294, 8.373], [-5.662, 7.518, 8.373], [-5.662, 11.294, 8.373], [1.889, 7.518, 8.373], [-1.888, 5.664, 8.784], [-1.888, 9.439, 8.784], [-5.664, 5.664, 8.784], [-5.664, 9.439, 8.784], [1.888, 5.664, 8.784], [-1.888, 1.888, 8.784], [-1.885, 3.776, 10.365], [-1.885, 7.548, 10.365], [-1.886, 11.328, 10.365], [-5.654, 7.548, 10.364], [1.895, 3.777, 10.366], [1.887, 7.549, 10.363], [-1.885, 5.62, 10.774], [-1.886, 9.396, 10.762], [-1.881, 13.172, 10.773], [-5.657, 9.396, 10.761], [1.892, 5.622, 10.772], [1.894, 9.397, 10.762], [-3.771, 5.73, 11.182], [-3.771, 9.513, 11.151], [-3.77, 13.295, 11.171], [0.006, 1.959, 11.15], [0.003, 5.732, 11.171], [0.002, 9.514, 11.154], [-1.882, 5.543, 12.744], [-1.889, 9.311, 12.724], [-1.884, 13.089, 12.742], [-5.656, 9.315, 12.724], [1.892, 5.563, 12.739], [1.894, 9.31, 12.721], [-3.773, 5.72, 13.12], [-3.773, 9.517, 13.087], [-3.769, 13.295, 13.107], [0.006, 1.957, 13.083], [0.002, 5.741, 13.108], [0.003, 9.479, 13.083], [0.004, 11.184, 13.628], [-3.777, 7.434, 13.608], [-3.769, 11.221, 13.562], [-3.755, 15.014, 13.595], [0.004, 3.662, 13.57], [-0.004, 7.47, 13.578], [-2.81, 10.46, 16.184], [-1.241, 7.956, 16.189], [0.344, 5.436, 16.186], [-5.637, 10.463, 16.186], [-4.081, 7.951, 16.147], [-2.483, 5.436, 16.198], [-0.911, 2.919, 16.185], [-6.912, 7.952, 16.166], [-1.56, 12.976, 16.201], [0.027, 10.474, 16.163], [1.588, 7.96, 16.193], [-4.394, 12.98, 16.187], [-2.942, 12.135, 18.657], [-1.357, 9.626, 18.62], [0.211, 7.1, 18.661], [-5.77, 12.13, 18.659], [-4.191, 9.607, 18.628], [-2.624, 7.108, 18.64], [-1.046, 4.587, 18.654], [-7.028, 9.608, 18.633], [-5.455, 7.105, 18.624], [-3.881, 4.59, 18.645], [1.465, 9.627, 18.622], [-4.51, 14.648, 18.65], [-3.062, 13.798, 21.09], [-1.489, 11.281, 21.09], [0.084, 8.764, 21.09], [1.657, 6.247, 21.09], [-4.321, 11.281, 21.09], [-2.748, 8.764, 21.09], [-1.174, 6.247, 21.09], [0.399, 3.73, 21.09], [-5.579, 8.764, 21.09], [-4.006, 6.247, 21.09], [-2.433, 3.73, 21.09], [-0.86, 1.213, 21.09], [-2.852, 10.442, 23.457], [-1.279, 7.925, 23.457], [0.294, 5.408, 23.457], [-5.684, 10.442, 23.457], [-4.111, 7.925, 23.457], [-2.538, 5.408, 23.457], [-0.965, 2.891, 23.457], [-6.943, 7.925, 23.457], [-1.594, 12.96, 23.457], [-0.021, 10.442, 23.457], [1.552, 7.925, 23.457], [-4.426, 12.96, 23.457]]}, "structure_relaxed_by_DFT": {"cell_angstrom": [[3.776, 7.551, 0.0], [-7.551, 7.551, 0.0], [0.0, 0.0, 28.957]], "elements": ["O", "O", "O", "O", "O", "O", "Ti", "Ti", "Ti", "Ti", "Ti", "Ti", "O", "O", "O", "O", "O", "O", "O", "O", "O", "O", "O", "O", "Ti", "Ti", "Ti", "Ti", "Ti", "Ti", "O", "O", "O", "O", "O", "O", "O", "O", "O", "O", "O", "O", "Ti", "Ti", "Ti", "Ti", "Ti", "Ti", "O", "O", "O", "O", "O", "O", "O", "O", "O", "O", "O", "O", "Ti", "Ti", "Ti", "Ti", "Ti", "Ti", "O", "O", "O", "O", "O", "O", "Au", "Au", "Au", "Au", "Au", "Au", "Au", "Au", "Au", "Au", "Au", "Au", "Au", "Au", "Au", "Au", "Au", "Au", "Au", "Au", "Au", "Au", "Au", "Au", "Au", "Au", "Au", "Au", "Au", "Au", "Au", "Au", "Au", "Au", "Au", "Au", "Au", "Au", "Au", "Au", "Au", "Au", "Au", "Au", "Au", "Au", "Au", "Au"], "positions_angstrom": [[-3.775, 5.462, 5.5], [-3.775, 9.238, 5.5], [-3.775, 13.013, 5.5], [0.001, 1.686, 5.5], [0.001, 5.462, 5.5], [0.001, 9.238, 5.5], [-3.775, 3.813, 6.056], [-3.775, 7.588, 6.056], [-3.775, 11.364, 6.056], [0.001, 0.037, 6.056], [0.001, 3.813, 6.056], [0.001, 7.588, 6.056], [-1.887, 3.582, 6.418], [-1.887, 7.357, 6.418], [-1.887, 11.133, 6.418], [-5.663, 7.357, 6.418], [-5.663, 11.133, 6.418], [1.888, 7.357, 6.418], [-3.775, 3.867, 7.98], [-3.775, 7.643, 7.98], [-3.775, 11.419, 7.98], [0.0, 0.092, 7.98], [0.0, 3.867, 7.98], [0.0, 7.643, 7.98], [-1.887, 3.743, 8.373], [-1.887, 7.518, 8.373], [-1.887, 11.294, 8.373], [-5.662, 7.518, 8.373], [-5.662, 11.294, 8.373], [1.889, 7.518, 8.373], [-1.888, 5.664, 8.784], [-1.888, 9.439, 8.784], [-5.664, 5.664, 8.784], [-5.664, 9.439, 8.784], [1.888, 5.664, 8.784], [-1.888, 1.888, 8.784], [-1.891, 3.774, 10.36], [-1.892, 7.544, 10.36], [-1.892, 11.326, 10.36], [-5.661, 7.545, 10.361], [1.888, 3.775, 10.36], [1.883, 7.545, 10.358], [-1.889, 5.633, 10.778], [-1.895, 9.409, 10.76], [-1.89, 13.185, 10.778], [-5.665, 9.41, 10.76], [1.884, 5.634, 10.778], [1.888, 9.409, 10.76], [-3.778, 5.704, 11.193], [-3.779, 9.493, 11.148], [-3.777, 13.267, 11.181], [-0.001, 1.942, 11.148], [-0.004, 5.705, 11.179], [-0.003, 9.496, 11.147], [-1.891, 5.576, 12.748], [-1.894, 9.333, 12.714], [-1.889, 13.118, 12.748], [-5.664, 9.354, 12.719], [1.884, 5.59, 12.742], [1.886, 9.321, 12.714], [-3.779, 5.736, 13.132], [-3.779, 9.523, 13.081], [-3.776, 13.302, 13.122], [-0.002, 1.962, 13.079], [-0.005, 5.751, 13.126], [-0.004, 9.481, 13.07], [0.001, 11.209, 13.573], [-3.79, 7.478, 13.553], [-3.761, 11.241, 13.522], [-3.749, 15.044, 13.552], [-0.025, 3.681, 13.533], [-0.02, 7.495, 13.537], [-2.788, 10.522, 15.976], [-1.205, 8.022, 15.982], [0.386, 5.495, 16.05], [-5.62, 10.506, 16.006], [-4.047, 8.009, 15.958], [-2.443, 5.507, 16.022], [-0.894, 2.978, 15.977], [-6.886, 7.998, 15.965], [-1.524, 13.037, 16.017], [0.049, 10.548, 15.966], [1.622, 8.015, 16.007], [-4.359, 13.022, 16.043], [-2.917, 12.146, 18.433], [-1.346, 9.653, 18.379], [0.223, 7.132, 18.441], [-5.751, 12.133, 18.443], [-4.178, 9.623, 18.399], [-2.606, 7.139, 18.422], [-1.03, 4.602, 18.433], [-7.022, 9.618, 18.399], [-5.441, 7.127, 18.4], [-3.86, 4.614, 18.42], [1.474, 9.655, 18.383], [-4.502, 14.668, 18.433], [-3.058, 13.791, 20.802], [-1.485, 11.274, 20.802], [0.088, 8.757, 20.802], [1.662, 6.24, 20.802], [-4.317, 11.274, 20.802], [-2.744, 8.757, 20.802], [-1.17, 6.24, 20.802], [0.403, 3.723, 20.802], [-5.575, 8.757, 20.802], [-4.002, 6.24, 20.802], [-2.429, 3.723, 20.802], [-0.856, 1.206, 20.802], [-2.848, 10.435, 23.169], [-1.275, 7.918, 23.169], [0.298, 5.401, 23.169], [-5.68, 10.435, 23.169], [-4.107, 7.918, 23.169], [-2.534, 5.401, 23.169], [-0.96, 2.884, 23.169], [-6.939, 7.918, 23.169], [-1.59, 12.952, 23.169], [-0.017, 10.435, 23.169], [1.557, 7.918, 23.169], [-4.422, 12.952, 23.169]]}, "run_times": ["search of a film's placings with PET-MAD (120 atoms): 72 s on 16 vCPUs (AMD EPYC).", "r²SCAN+rVV10 relaxation of a slab, 5 runs (48 to 120 atoms): 41 to 849 s each on 16 vCPUs (AMD EPYC).", "r²SCAN+rVV10 levels of a slab (120 atoms): 132 s on 16 vCPUs (AMD EPYC)."]}